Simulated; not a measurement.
{"title": "InCH₃(g) → InCH₃*, on Si(001)-2×1, with its top layer of As", "sort": "adsorption of a growth species", "process": "epitaxy on Si from the vapour, or its doping, pretreatment or contamination", "equation": "InCH₃(g) → InCH₃*", "surface": "Si(001)-2×1, with its top layer of As: rows of dimers, eight to a cell. It is clean. In the equation, * marks a group on the surface.", "molecules": ["monomethylindium"], "series": [{"series": "adsorption of a growth species, as the reaction changes (crystal: Si; face: (001)-2×1; cover: none; top layers: with its top layer of As)", "what_changes": "the reaction", "here": "InCH₃(g) → InCH₃*"}, {"series": "adsorption of a growth species, as the top layers change (reaction: InCH₃(g) → InCH₃*; crystal: Si; face: (001)-2×1; cover: none)", "what_changes": "the top layers", "here": "with its top layer of As"}], "method": {"slab": "The slab has 7 atomic layers, and was built at the bulk's r²SCAN+rVV10 lattice constants. Its lowest two layers are held, as is the underside's ending of H. The top's reconstruction and cover were chosen, and weren't tested against others. For this record DFT relaxed all but the 64 held atoms of the slab's 144 (Si₉₆As₁₆H₃₂), in a periodic cell of 15.37 by 15.37 Å at 90° (2.36 nm²) that is 27.5 Å high.", "dft": "Plane-wave PAW DFT in our DFT code, with a cutoff of 510 eV (around which the plane waves fade out), the single k-point (0.25, 0.25), Gaussian smearing of 0.02 eV and a dipole correction. Each gas is one molecule in a box, at the same cutoff. Structures were converged on r²SCAN+rVV10's own forces, to 0.03 eV/Å unless a doubt says otherwise, by our optimiser, in which a learned potential only chooses the next point. Each energy is then a single point with a search for lower electronic states, magnetic ones included. The values in HSE06-D3(BJ), rev-vdW-DF2, RPBE and ωB97M-V are such single points on r²SCAN+rVV10's structures, and not those methods' own minima or saddles. RPBE has no dispersion term, so can put a state that dispersion binds, as it does a large adsorbed molecule, far too high. The values on a finer k-mesh are single points on the same structures. VASP 6.6.1 repeated r²SCAN+rVV10's single points, with its own PAW datasets and a cutoff of 600 eV.", "search": "Where a state's sites or forms were searched, that was done with the potential PET-MAD (PET-MAD-S 1.6, learned from r²SCAN without spin), with D3(BJ) added. DFT relaxed the lowest few, and its lowest is given, passing over any that were seen to have split or swapped atoms. A lower form may exist. Further starts, with the atom inside an opened dimer, were built by rule. The potential also began with the molecule inside the surface's bonds, and from the forms that like molecules took on like faces."}, "known_errors": ["This sort of step hasn't been checked against measurements. Where 17 of our saddles' energies from the gas were set against experiments, mostly for small molecules on silicon and metals, r²SCAN+rVV10 was off by 0.38 eV on average (70% of their mean size), and too low in 16. On the same structures the error was 0.30 eV (55%) in rev-vdW-DF2, 0.28 eV (51%) in RPBE.", "On our structures, mostly of non-metals, VASP's single points repeated 133 of r²SCAN+rVV10's barriers to 0.008 eV on average (1% of their mean size), and 159 reaction energies to 0.012 eV (1%). A finer k-mesh moved such values by under 0.01 eV on average (under 1%), and by 0.17 eV at most.", "Energies are electronic ones, extrapolated to no smearing, with no zero-point, thermal or entropy terms and no spin–orbit coupling. They hold for this slab and coverage, and the slab's size wasn't varied for this case."], "doubts": ["Some of these results are doubtful; see the notes after them."], "values": [{"quantity": "adsorption energy", "definition": "The energy with the molecule in the lowest place that was found, less that of the surface and the molecule apart, so it's negative where it binds. No path from the gas was calculated.", "eV": {"r²SCAN+rVV10": -1.99, "HSE06-D3(BJ)": -2.07, "rev-vdW-DF2": -1.58, "RPBE": -0.98, "ωB97M-V": -1.95, "r²SCAN+rVV10 on a finer k-mesh": -2.0, "r²SCAN+rVV10 in VASP": -2.0}, "agreement": "The slab's 4 methods with dispersion agree on the sign, and span 0.49 eV, or 25% of r²SCAN+rVV10's value. RPBE, without dispersion, has the same sign as r²SCAN+rVV10."}], "states": {"about": "All of these are r²SCAN+rVV10's, unless a key names another method. An atom's number is its place in the cell, and a bonded neighbour is any atom within about 1.3 times the sum of the covalent radii, which at a saddle can be a mere contact. Bader's charges are left out where their basins were doubtful, and on a slab with covalent bonds between like atoms, where their signs can mislead. Löwdin's are on another scale, and are too positive by the electrons that their orbitals miss, as their mean shows. A slab's gap and edges are those of the whole thin slab at its k-points, surface states and underside included, so they aren't the material's own. Those points omit Γ, so they can overstate even the slab's gap, and serve only to compare states. Where a molecule has no bound empty level, its LUMO is a state of its box. The dipole is the whole cell's, and is positive where its positive end is on top.", "each": [{"state": "the surface", "formula": "Si₉₆As₁₆H₃₂", "forms_relaxed_by_dft": 2, "loewdin_charges_e": {"mean of all atoms": 0.04}, "gap_eV": {"r²SCAN+rVV10": 1.83, "HSE06-D3(BJ)": 2.25}, "band_edges_from_the_vacuum_eV": {"r²SCAN+rVV10": {"highest_filled": -5.87, "lowest_empty": -4.05}, "HSE06-D3(BJ)": {"highest_filled": -6.08, "lowest_empty": -3.84}}, "dipole_e_Å": -0.67}, {"state": "InCH₃ in the gas", "formula": "InCH₃", "bonded_neighbours_Å": {"In1": "C2 2.23", "C2": "H4 1.09, H5 1.09, H3 1.09, In1 2.23"}, "loewdin_charges_e": {"In1": 0.42, "C2": -0.84, "mean of all atoms": 0.03}, "homo_lumo_gap_eV": {"r²SCAN+rVV10": 2.76, "HSE06-D3(BJ)": 3.22}}, {"state": "InCH₃ on the surface", "formula": "InSi₉₆As₁₆CH₃₅", "forms_relaxed_by_dft": 10, "bonded_neighbours_Å": {"In145": "C146 2.16, As2 2.62, As1 2.62", "C146": "H148 1.09, H149 1.09, H147 1.09, In145 2.16"}, "loewdin_charges_e": {"In145": 0.6, "C146": -0.76, "mean of all atoms": 0.04}, "gap_eV": {"r²SCAN+rVV10": 1.77, "HSE06-D3(BJ)": 2.18}, "band_edges_from_the_vacuum_eV": {"r²SCAN+rVV10": {"highest_filled": -5.63, "lowest_empty": -3.85}, "HSE06-D3(BJ)": {"highest_filled": -5.84, "lowest_empty": -3.65}}, "dipole_e_Å": -0.36, "positions_Å": "As1 -0.35 -0.01 15.19; As2 4.20 -0.01 15.19; In145 1.92 0.45 16.40; C146 1.92 1.43 18.32; H147 1.91 0.67 19.11; H148 2.82 2.04 18.42; H149 1.03 2.05 18.41"}]}, "notes_on_the_results": {"doubts": ["With the molecule on it, the slab's own As1–As2 parted, so the adsorption energy includes that opening."]}, "run_times": ["relaxations with the learned potential PET-MAD and D3(BJ), 2 runs (149 atoms): 159 to 372 s each on 8 vCPUs (AMD EPYC, Intel Xeon).", "r²SCAN+rVV10 relaxation in our DFT code, with the learned potential PET-MAD choosing the steps, 12 runs (144 to 149 atoms): 101 to 602 s each on 16 vCPUs (AMD EPYC, Intel Xeon, Intel Xeon 6975P-C, Intel Xeon Platinum 8259CL, Intel Xeon Platinum 8488C).", "r²SCAN+rVV10 single point in our DFT code, with a search for lower electronic states, 12 runs (144 to 149 atoms): 127 to 485 s each on 16 vCPUs (AMD EPYC, Intel Xeon).", "rev-vdW-DF2 single point in our DFT code, with a search for lower electronic states, 2 runs (144 to 149 atoms): 85 to 279 s each on 16 vCPUs (AMD EPYC, Intel Xeon).", "RPBE single point in our DFT code, with a search for lower electronic states, 2 runs (144 to 149 atoms): 85 to 113 s each on 16 vCPUs (AMD EPYC, Intel Xeon).", "HSE06-D3(BJ) single point in our DFT code, with a search for lower electronic states (144 atoms): 700 s on 16 vCPUs (AMD EPYC).", "a run of our DFT code that needed more memory (144 atoms): 1,567 s on 16 vCPUs (AMD EPYC).", "ωB97M-V single point in our DFT code, with a search for lower electronic states (144 atoms): 3,888 s on 32 vCPUs (AMD EPYC 9755).", "r²SCAN+rVV10 single point in our DFT code, with a search for lower electronic states, 2 runs (144 to 149 atoms): 683 to 684 s each on 32 vCPUs (AMD EPYC 9755, Intel Xeon).", "r²SCAN+rVV10 relaxation of a molecule in our DFT code, with the learned potential PET-MAD choosing the steps (5 atoms): 15 s on 8 vCPUs (AMD EPYC).", "r²SCAN+rVV10 single point of a molecule in our DFT code, with a search for lower electronic states, 2 runs (5 atoms): 22 to 29 s each on 8 vCPUs (AMD EPYC).", "rev-vdW-DF2 single point of a molecule in our DFT code, with a search for lower electronic states (5 atoms): 11 s on 8 vCPUs (AMD EPYC).", "RPBE single point of a molecule in our DFT code, with a search for lower electronic states (5 atoms): 6 s on 8 vCPUs (AMD EPYC).", "HSE06-D3(BJ) single point of a molecule in our DFT code, with a search for lower electronic states (5 atoms): 13 s on 8 vCPUs (AMD EPYC).", "ωB97M-V single point of a molecule in our DFT code, with a search for lower electronic states (5 atoms): 35 s on 8 vCPUs (AMD EPYC).", "HSE06-D3(BJ) single point in our DFT code, with a search for lower electronic states (149 atoms): 31 s on one H100.", "ωB97M-V single point in our DFT code, with a search for lower electronic states (149 atoms): 95 s on one H100."]}